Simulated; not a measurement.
{"formula": "MnPd6Pt", "space_group": "Fm-3m", "property": "relaxed structure and formation energy", "method": {"name": "r²SCAN", "program": "dft", "known_error": "On magnetic metals in our tests, it missed measured formation enthalpies by 0.08 eV per atom and volumes by 2% on average. Its competing phases and elements may have used one too. Put on one zero, their energies agreed within 0.13 meV per atom in nine of ten, but about one magnetic run in fifty ended in another state."}, "notes": ["A learned potential took the relaxation's first steps, and DFT finished it. No distortion of lower symmetry was looked for, except any that an order of spins or orbitals brings, so the crystal may be unstable against one.", "The values with spin–orbit coupling rest on a further run, with no atom moved and the spins started along c. All the others leave it out.", "The hull is built from a list of measured and predicted phases of these elements, in the same method. Most of those were relaxed by a learned potential and then loosely by DFT, which in a few left the potential's cell as it was.", "In our tests the cohesive energies of 22 transition metals missed by 0.4 eV per atom on average, and a compound carries its elements' errors in proportion.", "The states at the Fermi level are averaged over about 0.1 eV.", "The formation energy is relative to antiferromagnetic δ-Mn (lower in r²SCAN than its usual form), fcc Pd (ferromagnetic in r²SCAN, unlike the real metal; the moments lower that metal by about 10 meV per Pd atom) and fcc Pt.", "Our list of phases has no other structure of this formula, so none was compared.", "r²SCAN can give a metal moments that are too large, or that the real one lacks, and can choose the wrong order."], "structure": {"cell": {"a": 7.819}, "sites": [["Mn", "4a", 0, 0, 0], ["Pd", "24d", 0, 0.25, 0.25], ["Pt", "4b", 0.5, 0.5, 0.5]], "relaxed_in": "r²SCAN", "before_relaxation": {"source": "a guess, made by putting other elements into another crystal's structure, and relaxing or resizing it with learned potentials", "space_group": "Fm-3m", "cell": {"a": 7.825}, "sites": [["Mn", "4a", 0, 0, 0], ["Pd", "24d", 0, 0.25, 0.25], ["Pt", "4b", 0.5, 0.5, 0.5]]}}, "values": {"formation_energy_eV_per_atom": -0.221, "energy_above_hull_meV_per_atom": 0, "cohesive_energy_eV_per_atom": 4.41, "band_gap_eV": 0.0, "states_at_fermi_level_per_eV_per_atom": 0.98, "unenhanced_sommerfeld_coefficient_mJ_per_K2_per_mol_of_atoms": 2.32, "density_g_per_cm3": 12.35, "volume_Å3_per_atom": 14.94, "magnetic_order": "ferromagnetic", "kind_of_order_is_decided_in_this_method": true, "net_moment_μB_per_formula_unit": 6.71, "formation_energy_with_spin_orbit_eV_per_atom": -0.222, "band_gap_with_spin_orbit_eV": 0.0, "states_at_fermi_level_with_spin_orbit_per_eV_per_atom": 0.96, "dimensions_of_bonding": 3, "is_polar": false, "nearest_neighbours_Å": {"Mn–Pd": 2.76, "Pd–Pt": 2.76}, "neighbours": {"Mn": "12 Pd at 2.76 Å [cuboctahedron]", "Pd": "2 Mn at 2.76 Å, 8 Pd at 2.76 Å and 2 Pt at 2.76 Å [cuboctahedron]", "Pt": "12 Pd at 2.76 Å [cuboctahedron]"}, "shortest_distances_of_other_pairs_Å": {"Mn–Pt": 3.91}, "lowest_mixture_of_other_formulas": [{"formula": "MnPd4Pt", "space_group": "Cmmm", "share_of_atoms": 0.75, "formation_energy_eV_per_atom": -0.294, "structure_is_by_analogy": true}, {"formula": "Pd", "share_of_atoms": 0.25}], "energy_above_that_mixture_meV_per_atom": 0}, "notes_on_the_results": {"notes": ["The relaxed crystal is itself among the listed phases, one built by analogy with a form of Pd₆PtCu."]}, "run_times": {"relaxation_and_ground_state": ["The learned potential PET-OMat, first guess at the structure, which DFT may not use (8 atoms): 10 s on 4 vCPUs (AMD EPYC).", "r²SCAN single point, 6 runs (8 atoms, spin-polarised): from 8 s (4×4×4 k-mesh) to 18 s (1,024 k-points) on 4 vCPUs (AMD EPYC), summing to 72 s.", "r²SCAN single point, 4 runs (spin-polarised): from 12 s (16 atoms, 216 k-points, light settings) to 29 s (32 atoms, 128 k-points, light settings) on 16 vCPUs (AMD EPYC), summing to 78 s.", "r²SCAN relaxation (8 atoms, 7×7×7 k-mesh, spin-polarised, 4 steps): 15 s on 4 vCPUs (AMD EPYC).", "r²SCAN single point (8 atoms, 7×7×7 k-mesh, spin-polarised, light settings): 24 s on 4 vCPUs (AMD EPYC).", "r²SCAN single point with band energies (8 atoms, 1,024 k-points, bands at 72 k-points, spin-polarised): 14 s on 16 vCPUs (AMD EPYC).", "r²SCAN single point with density of states (8 atoms, 6×6×6 k-mesh, 12×12×12 k-mesh for the density of states, spin-polarised): 18 s on 4 vCPUs (AMD EPYC).", "r²SCAN+SOC single point with density of states (8 atoms, 6×6×6 k-mesh, 12×12×12 k-mesh for the density of states): 1.8 min on 16 vCPUs (AMD EPYC).", "Together these used 62 vCPU-minutes."]}}